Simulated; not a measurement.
{"formula": "Bi2O2Se", "space_group": "C2/c", "property": "point defect", "of": {"defect": "O vacancy"}, "method": {"name": "HSE06 supercell at one k-point, with the atoms held where r²SCAN+rVV10 left them after a search in PBEsol, and corrected for its size", "program": "VASP 6.6.1, with our DFT code for the band gap and the permittivities, and pydefect 0.10.1 for the correction", "known_error": "Seven anion vacancies' levels were 0.5 eV from measured ones on average."}, "notes": ["Charges from +2 to 0 were calculated, in a supercell of 50 atoms whose images lie 9.7 Å apart. There, at one mean-value k-point, away from Γ, VASP relaxed seven defect structures with PBEsol, and then, with r²SCAN+rVV10, the best at each charge that the defect held. A relaxation stops, often at its first step in the second functional, once it is predicted to gain under 4 meV more in the first or 8 meV in the second, and that gain is counted. One that runs out of steps may have up to 50 meV left. The size correction (after Kumagai and Oba) uses a static permittivity of 26 to 99 by axis.", "The remaining notes are on the crystal's structure and ground state.", "Without spin–orbit coupling, the gap in r²SCAN+rVV10 of a compound of Pb, Bi or Po can be far wider than the real one, as it is in PbTe and Bi₂Te₃.", "With spin–orbit coupling a gap in r²SCAN+rVV10 is usually too narrow, so it needn't be nearer the real one than the gap without."], "caution": "Some of these results are doubtful; see the notes after them.", "values": {"host_band_gap_eV": 1.61, "stable_charges": [2, 0], "further_charges_may_be_stable": true, "transition_levels": [{"charges": "+2/0", "above_valence_band_eV": 1.48, "below_conduction_band_eV": 0.13}]}, "structure": {"cell": {"a": 9.985, "b": 6.789, "c": 6.963, "beta": 123.51}, "sites": [["Bi", "8f", 0.1355, 0.1845, 0.1679], ["O", "8f", 0.1146, 0.0965, 0.4808], ["Se", "4e", 0, 0.576, 0.25]], "relaxed_in": "r²SCAN+rVV10", "starting_structure": "a calculated one from the Alexandria database"}, "ground_state": {"method": "r²SCAN+rVV10", "program": "our DFT code", "energy_above_hull_meV_per_atom": 127, "magnetic_order": "none"}, "repeats": [{"of": "the study of a defect in HSE06", "report": ["Our DFT code repeated one HSE06 run for each charge that counts, on the structure that was picked from VASP's runs, with its own PAW files. Counting from the valence-band top, it has (+2/0) at 1.48 eV (1.48 eV). VASP's values are in brackets. The gap, the step from the supercell's k-point to the true valence-band top and the permittivity weren't repeated. Our DFT code's orbitals weren't examined, so VASP's runs decide which states count.", "VASP finds no acceptor level, and the states that our DFT code repeated give none."], "run_times": {"this_calculation": ["Our DFT code, HSE06 single point, 3 runs (1 k-point): from 72 s (49 atoms, charged cell) to 1.7 min (50 atoms) on 16 vCPUs (Intel Xeon), summing to 4.3 min.", "pydefect, finite-size charge corrections: 2 s on 4 vCPUs (AMD EPYC).", "Our DFT code, r²SCAN+rVV10 single point with band energies (10 atoms, 100 k-points, bands at 26 k-points): 17 s on 4 vCPUs (Intel Xeon).", "Together these used 70 vCPU-minutes."]}}], "notes_on_the_results": {"notes": ["VASP then ran HSE06 on two of the defect's structures and on the perfect cell, with the atoms held. Those are the states that were stable in r²SCAN or might become so, and the hybrid hasn't tested any other charge. The valence-band top is the perfect cell's highest level, moved by r²SCAN's step from its k-point to the true top, and the gap of 1.6 eV is HSE06's by our DFT code. These values leave out spin–orbit coupling, which narrows the ground state's gap by 0.18 eV.", "As the Fermi level rises through the gap, the defect's charge goes from +2 to 0. (+2/0) lies 1.48 eV above the valence-band top and 0.13 eV below the conduction-band bottom. It takes more than one electron at once (negative U), and there the charge +1 lies 0.13 eV higher by a hydrogen-like estimate. No negative state was found to be stable in the gap.", "Counting from the valence-band top, the study from r²SCAN+rVV10's energies, in the same gap, has (+2/0) at 1.39 eV.", "At a charge of +2, its 3 nearest Bi (at first 2.19 to 2.38 Å away) move by 0.1 to 0.4 Å outwards. At a charge of 0, its 3 nearest Bi (at first 2.19 to 2.38 Å away) move about 0.05 Å inwards.", "No run was made at a negative charge, since the search stops where PBEsol shows no level of the defect's own for more electrons, so such a state isn't ruled out.", "The remaining notes are on the crystal's structure and ground state.", "The crystal lies 127 meV per atom above another structure of this formula, one from the Materials Project in space group I4/mmm."]}, "run_times": {"this_property": ["Our DFT code, r²SCAN single point, 2 runs (10 atoms): 6 s (48 k-points) and 16 s (6×6×6 k-mesh) on 4 vCPUs (AMD EPYC).", "Our DFT code, r²SCAN single point with band energies, 3 runs (10 atoms, 48 k-points): from 7 s (bands at 48 k-points) to 12 s (bands at 98 k-points) on 4 vCPUs (AMD EPYC), summing to 26 s.", "Our DFT code, HSE06 single point with band energies (10 atoms, 80 k-points, bands at 8 k-points): 2.4 min on 16 vCPUs (AMD EPYC).", "Our DFT code, r²SCAN single point with band energies (10 atoms, 100 k-points, bands at 4 k-points): 19 s on 4 vCPUs (AMD EPYC).", "Our DFT code, r²SCAN DFPT Γ-point phonons, permittivity and Born charges with their ground state (10 atoms, 80 k-points, further k-points of its own for the field's response): 72 s on 16 vCPUs (AMD EPYC).", "pydefect, finite-size charge corrections, 6 runs: 2 to 3 s each on 4 vCPUs, summing to 15 s.", "Its runs, timed or not, include those on the perfect crystal, and the semilocal search for the defect's structures."]}}